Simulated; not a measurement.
{"formula": "CuSCN", "space_group": "P6_3mc", "property": "point defect", "of": {"defect": "interstitial Cu"}, "method": {"name": "DD-RSH-CAM supercell at one k-point, with the atoms held where r²SCAN left them after a search in PBEsol, and corrected for its size", "program": "VASP 6.6.1, with our DFT code for the band gap and the permittivities, and pydefect 0.10.1 for the correction", "known_error": "This sort of defect wasn't checked systematically, but donors' levels deeper than 0.1 eV were 0.4 eV from measured ones on average, and anion vacancies' 0.2 eV."}, "notes": ["Charges from +3 to −3 were calculated, in a supercell of 56 atoms whose images lie 10.0 Å apart. There, at one mean-value k-point, away from Γ, VASP relaxed 14 defect structures with PBEsol, and then, with r²SCAN, the best at each charge that the defect held. A relaxation stops, often at its first step in the second functional, once it is predicted to gain under 4 meV more in the first or 8 meV in the second, and that gain is counted. One that runs out of steps may have up to 50 meV left. The size correction (after Kumagai and Oba) uses a static permittivity of 4.8 to 6.4 by axis.", "VASP then ran DD-RSH-CAM on six of the defect's structures and on the perfect cell, with the atoms held. Those are the states that were stable in r²SCAN or might become so, with any other spin that lay lowest in PBEsol but that neither of the two could hold, and the hybrid hasn't tested any other charge. The valence-band top is the perfect cell's highest level, moved by r²SCAN's step from its k-point to the true top, and the gap of 4.5 eV is DD-RSH-CAM's by our DFT code. DD-RSH-CAM's share of exact exchange falls from 100% at short range to 22% at long range, which is the inverse of the crystal's electronic permittivity, and is half way between at 0.4 Å. In our tests DD-RSH-CAM gives Cu₂O its measured gap, but makes those of CuCl, CuBr and CuI 0.5 to 0.8 eV too wide.", "Each charge's spin was chosen at a k-point that splits degenerate levels, and in PBEsol unless another came close there, so a higher one may be the true one. Only its likeliest places were calculated, so a lower one may have been missed. Only the nearest neighbours are listed, so longer bonds may be left out.", "The remaining notes are on the crystal's structure and ground state.", "r²SCAN puts Cu's and Ag's filled d levels too high, so such a compound's gap is typically 0.6 to 1.1 eV too narrow, and can close."], "caution": "Some of these results are doubtful; see the notes after them.", "structure": {"cell": {"a": 3.789, "c": 10.915}, "sites": [["Cu", "2b", "1/3", "2/3", 0], ["C", "2b", "1/3", "2/3", 0.2793], ["N", "2b", "1/3", "2/3", 0.1726], ["S", "2b", "1/3", "2/3", 0.4315]], "relaxed_in": "r²SCAN", "starting_structure": "a calculated one from the Materials Project"}, "values": {"host_band_gap_eV": 4.5, "stable_charges": [1, -1, -2, -3], "transition_levels": [{"charges": "+1/-1", "above_valence_band_eV": 2.38, "below_conduction_band_eV": 2.12}, {"charges": "-1/-2", "above_valence_band_eV": 2.98, "below_conduction_band_eV": 1.52}, {"charges": "-2/-3", "above_valence_band_eV": 4.38, "below_conduction_band_eV": 0.12}]}, "ground_state": {"method": "r²SCAN", "program": "our DFT code", "energy_above_hull_meV_per_atom": 286, "magnetic_order": "none"}, "notes_on_the_results": {"notes": ["As the Fermi level rises through the gap, the defect's charge goes from +1 to −1, then −2, then −3. (+1/−1) lies 2.38 eV above the valence-band top and 2.12 eV below the conduction-band bottom. It takes more than one electron at once (negative U), and there the charge 0 lies 0.23 eV higher. (−1/−2) lies 2.98 eV above the valence-band top and 1.52 eV below the conduction-band bottom. (−2/−3) lies 4.38 eV above the valence-band top and 0.12 eV below the conduction-band bottom.", "Counting from the valence-band top, the study from r²SCAN's energies, in HSE06's gap of 3.2 eV, has (+1/−1) at 1.25 eV; (−1/−2) at 1.73 eV; (−2/−3) at 3.01 eV. That puts (+1/−1) 1.95 eV, (−1/−2) 1.47 eV and (−2/−3) 0.19 eV below HSE06's conduction-band bottom.", "At a charge of +1, it has 3 N at 2.03 Å. At a charge of −1, it has 1 C at 1.93 Å, 2 N at 1.99 to 2.11 Å and 1 S at 2.22 Å, and one C atom has moved 1.2 Å away from it. At a charge of −2, with one unpaired electron and 61% of the atoms' spin on one Cu, it has 2 C at 1.88 Å, 1 S at 2.19 Å and 2 Cu at 2.44 to 2.74 Å, and one C atom has moved 1.5 Å towards it. At a charge of −3, it has 2 C at 1.86 to 1.88 Å, 1 S at 2.23 Å and 1 Cu at 2.65 Å, and one C atom has moved 1.6 Å towards it.", "At a charge of −1, DD-RSH-CAM leaves a force of 2.0 eV/Å, net of any in the perfect cell, on an atom, so that state might gain up to some tenths of an eV by relaxing.", "Where Cu has a partly filled d or f shell, its levels are less sure, since its structures and spins come from semilocal functionals, and a hybrid too can misplace such a shell. That near the conduction-band bottom, and at so high a charge, (−2/−3) may not lie in the gap at all, given the error of the correction for the cell's size.", "In the study in r²SCAN, the last electron at a charge of −3 is bound hardly more deeply, if at all, than one that traps itself in the perfect crystal, which gains 0.42 eV with its self-interaction avoided. So it may belong or pass to the host, and that charge may not be stable."]}, "run_times": {"this_property": ["Our DFT code, r²SCAN DFPT permittivity and Born charges with their ground state (8 atoms, 147 k-points, further k-points of its own for the field's response): 54 s on 4 vCPUs (Intel Xeon Platinum 8488C).", "Our DFT code, RPA@r²SCAN dielectric matrix at one q-point with its ground state (8 atoms, 4 k-points, 1,218 empty bands, 150 eV screening cutoff): 10 s on 16 vCPUs (Intel Xeon).", "Our DFT code, DD-RSH-CAM single point (8 atoms, 108 k-points): 21 s on 16 vCPUs (Intel Xeon).", "Our DFT code, DD-RSH-CAM's screened stand-in single point with band energies (8 atoms, 108 k-points, bands at 2 k-points): 49 s on 16 vCPUs (AMD EPYC).", "Our DFT code, r²SCAN single point (8 atoms, 108 k-points): 6 s on 4 vCPUs (Intel Xeon 6975P-C).", "Our DFT code, HSE06 single point with band energies (8 atoms, 108 k-points, bands at 2 k-points): 28 s on 16 vCPUs (AMD EPYC).", "Our DFT code, r²SCAN single point with band energies (8 atoms, 192 k-points, bands at 4 k-points): 6 s on 4 vCPUs (Intel Xeon 6975P-C).", "Our DFT code, r²SCAN DFPT Γ-point phonons, permittivity and Born charges with their ground state (8 atoms, 147 k-points, further k-points of its own for the field's response): 1.9 min on 4 vCPUs (Intel Xeon Platinum 8259CL).", "pydefect, finite-size charge corrections, 26 runs: 2 to 4 s each on 4 vCPUs, summing to 64 s.", "Its runs, timed or not, include those on the perfect crystal, and the semilocal search for the defect's structures."]}}